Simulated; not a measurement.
{"formula": "Ba2ZnN2", "space_group": "I4/mmm", "property": "elastic stiffness", "method": {"name": "r²SCAN, from the stresses under strains of about 1% with the atoms relaxed, at 0 K", "program": "dft", "known_error": "In our tests of r²SCAN on semiconductors and insulators without moments, the bulk modulus was typically 6% from the measured one (167 crystals), and the shear modulus 4%, mostly too high (57)."}, "notes": ["The constants are the independent ones, in Voigt's notation, with x along a and y in the plane of a and b.", "The first three moduli are a polycrystal's, as Hill's means of Reuss's and Voigt's bounds, and they give the sound speeds and the Debye temperature. The hydrostatic bulk modulus is a single crystal's, in the limit of zero pressure. The minimum conductivity is Cahill's estimate of what vibrations alone would carry in the same solid fully disordered, at high temperature, and isn't the crystal's.", "An elastically stable crystal can still have unstable vibrations."], "values": {"bulk_modulus_GPa": 58.3, "shear_modulus_GPa": 24.8, "young_modulus_GPa": 65.1, "poisson_ratio": 0.31, "elastically_stable": true, "elastic_constants_GPa": {"C11": 91.1, "C12": 29.5, "C13": 40.7, "C33": 133, "C44": 15.1, "C66": 36.3}, "density_g_per_cm3": 5.43, "hydrostatic_bulk_modulus_GPa": 56.9, "bulk_modulus_bounds_GPa": [56.9, 59.7], "shear_modulus_bounds_GPa": [22.6, 26.9], "universal_anisotropy_index": 1.0, "bulk_over_shear_modulus": 2.35, "young_moduli_along_x_y_z_GPa": [75.0, 75.0, 106], "linear_compressibilities_along_x_y_z_per_TPa": [7.26, 7.26, 3.07], "longitudinal_sound_speed_km_per_s": 4.1, "transverse_sound_speed_km_per_s": 2.14, "mean_sound_speed_km_per_s": 2.39, "debye_temperature_K": 252, "minimum_lattice_thermal_conductivity_W_per_m_K": 0.58}, "structure": {"cell": {"a": 4.175, "c": 12.906}, "sites": [["Ba", "4e", 0, 0, 0.3444], ["Zn", "2a", 0, 0, 0], ["N", "4e", 0, 0, 0.1409]], "relaxed_in": "r²SCAN", "starting_structure": "a measured one from the Crystallography Open Database"}, "ground_state": {"method": "r²SCAN", "program": "dft", "energy_above_hull_meV_per_atom": 0, "magnetic_order": "none"}, "notes_on_the_results": {"notes": ["The remaining notes are on the crystal's structure and ground state.", "At its size, the gap in r²SCAN is typically 20 to 40% too narrow, by our tests, and can be under half the real one."]}, "run_times": {"this_property": ["r²SCAN relaxation in a fixed cell for the elastic constants, 4 runs (5 atoms, 512 k-points): from 15 s to 24 s (both of those: 5 steps) on 16 vCPUs, summing to 71 s."]}}